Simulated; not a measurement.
{"formula": "PtAsO4", "space_group": "I4_1md", "property": "magnetic ground state among collinear orders", "method": {"name": "r²SCAN", "program": "dft", "known_error": "On oxides and halides that come out as metals without a U in our tests, it told rightly whether a magnet has a net moment or is an antiferromagnet in 25 of 44, and gave moments to 32 of 38 that have no magnetic order. Its competing phases and elements may have used any of our builds. Put on one zero, their energies agreed within 0.13 meV per atom in nine of ten, but about one magnetic run in fifty ended in another state."}, "notes": ["The values leave out spin–orbit coupling."], "structure": {"cell": {"a": 6.544, "c": 6.058}, "sites": [["Pt", "4a", 0, 0, 0], ["As", "4a", 0, 0, 0.4965], ["O", "8b", 0, 0.189, 0.2624], ["O", "8b", 0, 0.1935, 0.7372]], "relaxed_in": "r²SCAN", "starting_structure": "a calculated one from the Alexandria database"}, "values": {"magnetic_order": "none", "kind_of_order_is_decided_in_this_method": true, "net_moment_μB_per_formula_unit": 0.0}, "ground_state": {"method": "r²SCAN", "program": "dft", "energy_above_hull_meV_per_atom": 152}, "notes_on_the_results": {"notes": ["No lower state came from starting with parallel or opposed spins. The first, coarse run had moments, which died in the relaxation."]}}